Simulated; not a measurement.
{"subject": "Segregation of Si to the coincidence interface of Mo(110) with N-terminated TiN(111)", "series": ["Guests at the coincidence interface of Mo(110) with N-terminated TiN(111), in which the guest changes", "Si at the interfaces of Mo (bcc), in which the other material or the faces that meet changes"], "method": "Plane-wave PAW r²SCAN, at a cutoff of 510 eV, with no spin–orbit coupling, zero-point energy or entropy. The periodic cell has 174 sites and one guest for every 0.98 nm² of the interface, 7.7 Å from its images. Its size is fixed, and its second interface, whose atoms are held, is 12.5 Å away across the Mo. The learned potential PET-MAD proposed forms at the interface from 102 starts. r²SCAN relaxed 12 of those forms, mostly the likeliest to be lowest. The perfect crystal, in a cell of 128 sites, was searched likewise. The starts had the guest both on sites and in holes, and an atom that it replaces goes to the perfect crystal. A guest beside a vacancy wasn't tried, and a large one may lie lower there. Nor was it tried on the sites of the TiN or inside that, where it may lie lower. Relaxations ran to 0.015 eV/Å, looser than the program's default, on 4 k-points with a Gaussian smearing of 0.25 eV. Each energy is a single point on 27 k-points, at a smearing of 0.15 eV, with a search for lower electronic states, extrapolated to no smearing. In those the program solves a few k-points and interpolates to the rest, which isn't its default, and the search's trials take a coarser mesh. The other cells' meshes are about as dense. The other methods are such single points on r²SCAN's lowest structures, scaled to their own volume of Mo: PBEsol (480 eV, lengths × 0.9932) and RPBE (480 eV, lengths × 1.008). Neighbours are an element's atoms up to 1.25 times as far as its nearest. A segregation energy is a form's energy less that of the guest's lowest form in the perfect crystal, so a negative one means that the interface binds it. Whether the guest would dissolve or precipitate isn't tested.", "known_errors": "In our tests on 6 cases at interfaces, twice the area moved the lowest segregation energy by 0.04 eV on average (8% of the mean size, and at most 0.11 eV), and the change in the work of separation by 0.07 eV on average (8% of the mean size, and at most 0.18 eV). Harder searches on other potentials found a form over 0.05 eV lower, in the bulk or at the interface, in none of 20 random cases, and on the faces in 4 of 20. None of those tests had a compound wire or SiO2. ", "lab_check": "Too few measurements could be compared to pass or fail our segregation energies at interfaces. Against the only one, a loosely measured enthalpy at Al's interface with Al₂O₃, r²SCAN bound the guest too weakly, by 57% of the measured size.", "clean_interface": {"method": "r²SCAN", "surface_cells_of_wire_and_partner": [14, 13], "angle_between_their_shortest_lattice_vectors_deg": 0.8, "wire_strain_percent": 0, "partner_principal_strains_percent": [0.2, -2.7], "wire_thickness_A": 12.5, "partner_thickness_A": 8.9, "wire_atoms_in_a_full_layer": 14, "wire_atoms_added_at_the_interface": -1, "wires_outer_layers": [{"atoms": 13, "spacing_from_the_partners_first_layer_A": 1.27}], "pairs_across_the_interface": {"Mo-N": {"shortest_A": 2.07, "within_2.7_A": {"pairs_per_nm2": 39.7, "mean_A": 2.13}}, "Mo-Ti": {"shortest_A": 2.92, "within_3.77_A": {"pairs_per_nm2": 39.7, "mean_A": 3.05}}}, "work_of_separation_J_m2": 5.24, "parted_face": "The faces keep the interface's own arrangement or number of atoms, so they aren't both perfect.", "work_of_adhesion_against_a_perfect_face_J_m2": 4.75, "work_of_parting_one_layer_within_the_wire_J_m2": 5.84, "found_by": "learned potentials' searches over translations and the number of the wire's atoms, with the lowest forms relaxed in r²SCAN. The orientation and termination were chosen, and the interface was kept sharp."}, "in_the_perfect_crystal": [{"form": "in place of Mo", "r²SCAN": {"site_without_the_guest": {"neighbours": "14 Mo at a mean 2.91 Å", "Voronoi_volume_A3": 15.6}, "guest_to_neighbours_A": {"Mo": [2.73, 2.74, 2.74, 2.74, 2.74, 2.74, 2.74, 2.74, 3.11, 3.11, 3.11, 3.11, 3.11, 3.11]}, "guest_Voronoi_volume_A3": 15.6, "largest_move_of_the_host_A": 0.04, "guest_Bader_charge_e": -0.56}}], "at_the_interface": [{"form": "in place of Mo, 3.0 Å from the plane", "such_places_per_nm2": 1.02, "r²SCAN": {"site_without_the_guest": {"neighbours": "13 Mo at a mean 2.92 Å", "Voronoi_volume_A3": 16.2}, "guest_to_neighbours_A": {"Mo": [2.64, 2.64, 2.68, 2.7, 2.71, 2.73, 2.79, 2.95, 3.03, 3.09, 3.14, 3.17, 3.28]}, "guest_Voronoi_volume_A3": 15.8, "largest_move_of_the_host_A": 0.1, "guest_Bader_charge_e": -0.56, "segregation_energy_eV": -0.25}}, {"form": "in place of Mo, 3.0 Å from the plane", "such_places_per_nm2": 1.02, "r²SCAN": {"site_without_the_guest": {"neighbours": "13 Mo at a mean 2.91 Å", "Voronoi_volume_A3": 16.1}, "guest_to_neighbours_A": {"Mo": [2.62, 2.62, 2.69, 2.69, 2.69, 2.73, 2.8, 3.02, 3.04, 3.07, 3.1, 3.12]}, "guest_Voronoi_volume_A3": 15.7, "largest_move_of_the_host_A": 0.12, "guest_Bader_charge_e": -0.56, "segregation_energy_eV": -0.2}}, {"form": "in place of Mo, 3.0 Å from the plane (the roomiest site)", "such_places_per_nm2": 1.02, "r²SCAN": {"site_without_the_guest": {"neighbours": "12 Mo at a mean 2.89 Å and 3 N at a mean 4.04 Å", "Voronoi_volume_A3": 16.3}, "guest_to_neighbours_A": {"Mo": [2.66, 2.66, 2.69, 2.72, 2.72, 2.73, 2.77, 2.87, 3.06, 3.09, 3.16, 3.25, 3.29]}, "guest_Voronoi_volume_A3": 15.9, "largest_move_of_the_host_A": 0.14, "guest_Bader_charge_e": -0.56, "segregation_energy_eV": -0.17}}, {"form": "in place of Mo, 3.0 Å from the plane", "such_places_per_nm2": 1.02, "r²SCAN": {"site_without_the_guest": {"neighbours": "13 Mo at a mean 2.90 Å", "Voronoi_volume_A3": 16.0}, "guest_to_neighbours_A": {"Mo": [2.6, 2.62, 2.69, 2.71, 2.73, 2.73, 2.8, 2.96, 3.04, 3.07, 3.09, 3.17, 3.25]}, "guest_Voronoi_volume_A3": 15.7, "largest_move_of_the_host_A": 0.11, "guest_Bader_charge_e": -0.56, "segregation_energy_eV": -0.12}}, {"form": "in place of Mo, 3.0 Å from the plane", "such_places_per_nm2": 1.02, "r²SCAN": {"site_without_the_guest": {"neighbours": "13 Mo at a mean 2.89 Å and 2 N at a mean 4.06 Å", "Voronoi_volume_A3": 16.0}, "guest_to_neighbours_A": {"Mo": [2.67, 2.68, 2.7, 2.74, 2.75, 2.76, 2.77, 2.82, 3.01, 3.05, 3.11, 3.13, 3.15], "N": [3.64, 4.43, 4.53]}, "guest_Voronoi_volume_A3": 15.8, "largest_move_of_the_host_A": 0.08, "guest_Bader_charge_e": -0.56, "segregation_energy_eV": -0.08}}, {"form": "in place of Mo, 3.0 Å from the plane", "such_places_per_nm2": 1.02, "r²SCAN": {"site_without_the_guest": {"neighbours": "13 Mo at a mean 2.89 Å and 3 N at a mean 4.22 Å", "Voronoi_volume_A3": 15.9}, "guest_to_neighbours_A": {"Mo": [2.68, 2.68, 2.7, 2.74, 2.75, 2.76, 2.77, 2.89, 2.9, 3.03, 3.12, 3.12, 3.12], "N": [3.63, 4.48, 4.5]}, "guest_Voronoi_volume_A3": 15.7, "largest_move_of_the_host_A": 0.07, "guest_Bader_charge_e": -0.57, "segregation_energy_eV": -0.08}}, {"form": "in place of Mo, 0.6 Å from the plane (the tightest site)", "such_places_per_nm2": 1.02, "r²SCAN": {"site_without_the_guest": {"neighbours": "3 N at a mean 2.13 Å and 10 Mo at a mean 2.96 Å", "Voronoi_volume_A3": 13.3}, "guest_to_neighbours_A": {"N": [1.89, 1.96, 1.97]}, "guest_Voronoi_volume_A3": 12.0, "largest_move_of_the_host_A": 0.19, "guest_Bader_charge_e": 1.4, "segregation_energy_eV": 1.87}}], "lowest_form": {"segregation_energy_eV": {"r²SCAN": -0.25, "PBEsol": -0.22, "RPBE": -0.24}, "agreement": "The methods agree on the sign. In r²SCAN, PBEsol and RPBE the interface binds the guest. They span 0.03 eV, or 12% of the largest."}, "cohesion": {"method": "The cell is parted between its two materials by 13 Å of vacuum, with a dipole correction, and relaxed. The change in the work of separation is the guest's energy on the faces less that in its lowest form at the interface (Rice and Wang's measure), so a positive one strengthens it and a negative one embrittles it. This is ideal brittle parting, with no plasticity, and it matters only as far as the guest gathers there. r²SCAN relaxed 9 of the potential's forms on the faces. Some places that would also draw an added Mo atom out of the perfect crystal aren't counted for an added guest. The two materials stay joined at the cell's second interface.", "lab_check": "This sort missed its lab check, of the sign of a guest's effect on adhesion. With the guest in the lowest form that counted on either face, r²SCAN (in some cases r²SCAN+rVV10) had the right sign in 12 of 13 cases where it lowers a measured adhesion, and in 6 of 11 where it raises one (3 of 11 before we found values on oxides' faces unsound, and stopped counting them). With the guest kept on the wire's face those were 9 of 13 and 9 of 11. Most of the measurements are loose, and a bare face can be far more reactive than a real one.", "doubts": ["Some of these results are doubtful; see the notes after them."], "with_the_guest_on_the_face_of_the_wire": {"form": "in place of Mo, 0.2 Å beneath the outermost plane of the face of Mo", "r²SCAN": {"site_without_the_guest": {"neighbours": "8 Mo at a mean 2.81 Å"}, "guest_to_neighbours_A": {"Mo": [2.57, 2.64, 2.66, 2.66, 2.68, 2.94, 3.0, 3.03]}, "largest_move_of_the_host_A": 0.15, "guest_Bader_charge_e": -0.65, "change_in_work_function_eV": -0.06, "segregation_energy_eV": -1.61}, "change_in_work_of_separation_eV_per_guest": {"r²SCAN": -1.35, "PBEsol": -1.19, "RPBE": -1.22}}, "with_the_guest_on_the_face_of_the_other_material": {"form": "added, 1.0 Å beyond the outermost plane of the face of TiN", "r²SCAN": {"guest_to_neighbours_A": {"N": [1.82, 1.82, 1.83]}, "largest_move_of_the_host_A": 0.24, "guest_Bader_charge_e": 2.06, "change_in_work_function_eV": -0.76}}, "notes_on_the_results": {"doubts": ["So its faces are metastable, and the value of a guest that disturbs them is unsure by up to about 1.4 eV."]}}, "structure": {"about": "The lowest form at the interface, relaxed in r²SCAN, in Å, from the guest outwards. The interface is normal to z.", "cell": [[7.276, 2.573, 0.0], [-1.819, 12.863, 0.0], [-0.276, -3.55, 21.373]], "atoms": "Si 0.00 0.00 0.00; Mo -0.91 -1.22 -2.15; Mo -0.38 1.21 2.31; Mo -2.68 0.09 0.08; Mo 2.70 0.06 0.05; Mo 0.88 -2.56 0.07; Mo 0.94 1.37 -2.17; Mo -0.80 2.67 0.04; Mo 1.36 -1.25 2.30; Mo 1.80 -1.21 -2.12; Mo -1.75 1.36 -2.16; Mo -1.87 -2.53 0.07; Mo -1.61 -1.34 2.38; Mo 1.90 2.68 0.08; N 1.13 0.45 3.61; Mo 2.68 1.23 2.43; N -1.83 0.44 3.63; N -0.15 -2.15 3.60; Mo -3.35 1.22 2.40; Mo 0.01 -3.80 -2.14; Mo 0.01 0.08 -4.38; Mo 3.61 -2.53 0.10; Mo -3.53 2.68 0.05; Mo 3.66 1.36 -2.16; Mo 0.05 3.94 -2.16; Mo -0.12 -3.91 2.37; Mo 0.96 3.78 2.40; N -0.49 2.95 3.64; Ti -0.31 -0.43 4.86; Mo -1.99 3.77 2.39; N 2.73 -2.15 3.60; Mo 0.93 -2.50 -4.34; Mo -2.71 -3.80 -2.15; Mo 2.74 0.09 -4.36; Mo -2.72 0.08 -4.39; Mo 2.76 -3.80 -2.15; Mo -0.90 -5.11 0.11; Mo -0.87 2.66 -4.41; N -3.10 -2.14 3.62; Mo -2.69 3.93 -2.17; Mo 2.78 3.94 -2.17; Mo -1.80 -2.50 -4.35; Mo 1.01 5.25 0.06; N 2.47 3.01 3.67; Mo 2.78 -3.91 2.37; Mo 1.86 -5.09 0.10; Ti 1.05 2.14 4.89; Mo 1.84 2.65 -4.40; Mo -3.00 -3.90 2.35; Mo -1.72 5.23 0.07; Ti 2.65 -0.43 4.85; Ti -1.90 2.12 4.91; N -3.43 2.96 3.68; Ti 1.24 -3.04 4.86; Ti -3.28 -0.42 4.88; Ti -1.69 -3.02 4.85; N 1.30 -4.78 3.65; Mo 3.66 -2.49 -4.31; N -1.60 -4.77 3.65; N -0.39 1.26 6.09; Mo -3.58 2.64 -4.40; N 1.19 -1.31 6.05; N -1.76 -1.31 6.05; N 2.56 1.26 6.06; N 0.92 5.52 3.68; Mo -0.87 -5.08 -4.34; Mo -0.88 -1.21 -6.58; Ti -0.49 4.68 4.94; Mo 0.96 1.35 -6.63; Mo 1.87 -1.19 -6.52; Mo 0.97 5.22 -4.40; Mo -0.87 6.50 -2.15; Mo 1.87 -5.08 -4.35; Mo -1.79 -6.37 -2.14; Mo -1.75 1.35 -6.66; Mo -1.75 5.22 -4.38; Mo 1.27 -6.52 2.37; N -3.33 1.27 6.11; Mo 1.87 6.51 -2.16; Mo -1.62 -6.51 2.37; Mo 2.36 6.34 2.38; N -0.22 -3.90 6.08; Ti 2.43 4.69 4.94; N 0.99 3.83 6.13; N 4.20 -4.79 3.67; Ti 1.12 0.40 7.31; Ti -0.17 -5.62 4.92; N -1.95 3.83 6.14; Ti -1.83 0.38 7.31; Mo 0.04 -3.79 -6.53; Ti -3.42 4.67 4.94; Ti -0.27 -2.18 7.31; Mo 3.68 1.34 -6.61; N 2.71 -3.90 6.10; Mo 0.03 3.96 -6.69; N -3.15 -3.89 6.06; Ti -0.45 2.95 7.36; Ti 2.75 -5.62 4.93; Mo -2.69 -3.78 -6.55; Mo 2.77 -3.80 -6.56; Ti -3.11 -5.62 4.89; Ti 2.66 -2.19 7.33; Mo -2.65 -7.65 0.10; Mo -2.69 3.96 -6.66; N -0.17 -7.36 3.68; Mo 2.78 3.94 -6.70; Ti -3.21 -2.17 7.30; Ti 2.50 2.95 7.33; N -0.34 -0.46 8.51; Ti -3.39 2.96 7.40; Ti 1.25 -4.76 7.37; N 1.05 2.10 8.57; N 2.61 -0.45 8.51; Mo -0.01 -0.03 -8.91; Ti -1.68 -4.76 7.35; N 1.29 -6.48 6.14; Mo 1.04 -2.40 -8.66; N -1.64 -6.48 6.12; N -1.90 2.11 8.61; N 1.20 -3.02 8.55; N -3.28 -0.47 8.54; N 2.40 6.40 6.15; N -1.73 -3.02 8.51; Mo -0.88 2.60 -8.80; Ti 0.95 5.53 7.42; Mo 2.81 -0.01 -8.88; Mo -2.78 -0.07 -8.92; Mo 2.79 7.78 -4.37; Mo -0.85 6.52 -6.65; Mo -1.64 -2.60 -8.84; Mo 1.79 2.58 -8.85; Mo 1.86 6.54 -6.65; Ti 4.19 -4.76 7.40; Mo 3.66 -2.51 -8.75; Mo -3.55 2.60 -8.81; Ti -0.39 1.23 9.78; N -0.50 4.67 8.67; Ti 1.14 -1.28 9.72; Mo -3.60 6.50 -6.56; Ti -1.77 -1.30 9.75; N 2.44 4.67 8.64; Ti 2.56 1.24 9.77; Mo -0.96 -5.16 -8.74; N -0.20 -5.61 8.63; N 1.41 -1.01 -10.25; Ti -3.33 1.22 9.82; Ti -0.16 -7.33 7.43; N -1.45 -1.05 -10.30; Ti -0.28 -3.84 9.74; Mo 1.09 5.34 -8.97; N -0.01 1.45 -10.40; Mo -1.62 5.31 -8.99; Ti 1.00 3.80 9.84; N 2.72 -5.62 8.67; N -3.14 -5.60 8.58; N -0.01 -3.68 -10.10; Ti -1.95 3.85 9.90; N 2.95 1.52 -10.30; Ti 2.65 -3.86 9.77; Ti -3.21 -3.84 9.71; N -2.96 1.38 -10.46; N 4.28 -1.01 -10.21; N -1.58 3.83 -10.42; N 1.35 3.89 -10.46; N 3.18 -3.91 -10.24; Ti -1.68 -6.44 9.83; Ti 1.25 -6.46 9.94; Mo -0.06 7.95 -8.97; N -1.61 -8.19 8.67; N -0.18 6.37 -10.32; Mo 2.83 7.88 -8.95; N 2.71 6.35 -10.31; N -3.04 6.34 -10.27; Ti 4.21 -6.46 9.88"}, "run_times": ["relaxations with the learned potential PET-MAD, which propose the guest's sites, 3 runs (128 to 174 atoms): 60 to 565 s each on 16 vCPUs (AMD EPYC, Intel Xeon).", "r²SCAN relaxation, 19 runs (128 to 175 atoms): 151 to 1,408 s each on 8 vCPUs (AMD EPYC, Intel Xeon).", "r²SCAN single point, with a search for lower electronic states, in the DFT code, 2 runs (128 to 174 atoms): 35 to 81 s each on one H200.", "r²SCAN single point, with a search for lower electronic states, in the DFT code, 9 runs (128 to 174 atoms): 518 to 1,813 s each on 16 vCPUs (AMD EPYC, Intel Xeon).", "PBEsol stresses of the perfect crystal, for its lattice, in the DFT code (1 atoms): 5 s on 16 vCPUs (AMD EPYC).", "PBEsol single point, with a search for lower electronic states, in the DFT code, 3 runs (128 to 174 atoms): 269 to 659 s each on 16 vCPUs (AMD EPYC, Intel Xeon).", "RPBE stresses of the perfect crystal, for its lattice, in the DFT code (1 atoms): 4 s on 16 vCPUs (AMD EPYC).", "RPBE single point, with a search for lower electronic states, in the DFT code, 3 runs (128 to 174 atoms): 164 to 499 s each on 16 vCPUs (AMD EPYC, Intel Xeon).", "PBEsol single point, with a search for lower electronic states, in the DFT code, 2 runs (174 atoms): 30 to 34 s each on one H200.", "RPBE single point, with a search for lower electronic states, in the DFT code, 2 runs (174 atoms): 33 to 40 s each on one H200.", "r²SCAN relaxation (174 atoms): 18 s on one H200.", "r²SCAN relaxation, 6 runs (174 to 175 atoms): 549 to 2,541 s each on 16 vCPUs (AMD EPYC, Intel Xeon).", "r²SCAN relaxation, 7 runs (174 to 175 atoms): 21 to 36 s each on one H100.", "r²SCAN single point, with a search for lower electronic states, in the DFT code, 3 runs (174 to 175 atoms): 93 to 111 s each on one H100.", "PBEsol single point, with a search for lower electronic states, in the DFT code, 3 runs (174 to 175 atoms): 36 to 44 s each on one H100.", "RPBE single point, with a search for lower electronic states, in the DFT code, 3 runs (174 to 175 atoms): 37 to 40 s each on one H100."]}